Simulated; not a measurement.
{"formula": "Cu2MnAl", "space_group": "Fm-3m", "property": "relaxed structure and ground state", "method": {"name": "HSEsol", "program": "dft", "in_general": "The crystal is relaxed with density functional theory in a plane-wave PAW code, using HSEsol, a hybrid of PBEsol with a quarter of exact exchange at short range, with spin. DFT starts from a learned potential's guess (PET-MAD or PET-OMat) where that lies near the starting structure, and from the starting structure too where the guess goes far. A few collinear magnetic orders are tried wherever a moment survives, and the relaxation keeps the starting symmetry unless such an order lowers it. All this is at 0 K, for perfectly ordered crystals, without zero-point energy, spin–orbit coupling, a Hubbard U or long-range dispersion forces. Here r²SCAN relaxes each crystal first and searches its magnetic orders. HSEsol then relaxes it again on a coarser k-mesh, and its energy is corrected to the usual mesh by the change that r²SCAN shows between the two. In HSE06, where we tested it, that leaves an error of about 2 meV per atom in an insulator, and up to 20 in a metal. Where both functionals give a crystal no moments and a gap of over 0.15 eV, and r²SCAN shows that the coarser mesh displaces its structure, that is corrected in the same way.", "caveats": ["In a magnetic alloy or element, HSEsol has several states of the d orbitals, and one of lower symmetry may lie below this one. In our tests in HSE06 one did in four of eight such metals, by 0.04 to 0.21 eV per atom. Opposed spins can themselves lower the symmetry and reach such a state, so the difference between the two orders may be off by as much.", "HSEsol keeps HSE06's screening length, which HSE06's authors chose partly by its agreement with 13 solids' measured band gaps."]}, "notes": ["In a magnetic alloy or element, HSEsol has several states of the d orbitals, and one of lower symmetry may lie below this one. In our tests in HSE06 one did in four of eight such metals, by 0.04 to 0.21 eV per atom. Opposed spins can themselves lower the symmetry and reach such a state, so the difference between the two orders may be off by as much.", "HSEsol began from r²SCAN's result, and ran on a coarser k-mesh. Its energy is corrected to the usual mesh by the change that r²SCAN shows between the two, which in a metal leaves it uncertain by 5 to 20 meV per atom."], "structure": {"cell": {"a": 5.945}, "sites": [["Cu", "8c", 0.25, 0.25, 0.25], ["Mn", "4a", 0, 0, 0], ["Al", "4b", 0.5, 0.5, 0.5]], "relaxed_in": "HSEsol", "starting_structure": "a measured one from the Crystallography Open Database", "before_relaxation": {"space_group": "Fm-3m", "cell": {"a": 5.95}, "sites": [["Cu", "8c", 0.25, 0.25, 0.25], ["Mn", "4a", 0, 0, 0], ["Al", "4b", 0.5, 0.5, 0.5]]}}, "values": {"volume_Å3_per_atom": 13.13, "density_g_per_cm3": 6.61, "formation_energy_eV_per_atom": -0.221, "band_gap_eV": 0.0, "magnetic_order": "ferromagnetic", "net_spin_moment_μB_per_formula_unit": 4.09, "largest_atomic_spin_moment_μB": 4.07}, "measured": ["Measured at an unlisted temperature: a = 5.950 Å (Wyckoff, The Structure of Crystals, second edition, 1931; COD 5910083). Cells that old were often given in kX units, and so may be 0.2% too short. The relaxed volume is 0.2% smaller."], "notes_on_the_results": {"notes": ["Relaxed Cu₂MnAl: space group Fm-3m, 4 atoms in the primitive cell, 13.13 Å³ per atom, 6.61 g/cm³", "Neighbours: Cu has 4 Al at 2.57 Å, 4 Mn at 2.57 Å and 6 Cu at 2.97 Å. Mn has 8 Cu at 2.57 Å and 6 Al at 2.97 Å. Al has 8 Cu at 2.57 Å and 6 Mn at 2.97 Å.", "Formation energy: −0.221 eV per atom, from fcc Cu (space group Fm-3m), antiferromagnetic δ-Mn (space group Im-3m, not its usual form) and fcc Al (space group Fm-3m).", "Magnetism: undecided, since HSEsol can't rank its best parallel and opposed orders. The results here are for the one that is ferromagnetic, with a net moment of 4.09 μB per formula unit (μ₀M = 0.907 T). The moments within atomic spheres, whose radii are about 0.4 of each atom's shortest bond and so grow with it, are Mn 4.07, Al −0.08 μB. r²SCAN searched the magnetic orders from five collinear starts, and its best with opposed spins was then relaxed in HSEsol too. In HSEsol that lies 29 meV per Mn above parallel spins, give or take 80 on these k-meshes, which is too little to rank them. In r²SCAN itself, the best order with opposed spins lies 96 meV per Mn above parallel spins.", "r²SCAN had relaxed the crystal to 12.88 Å³ per atom.", "Band gap (HSEsol): none, so it is a metal."]}, "run_times": {"this_calculation": ["r²SCAN single point, 12 runs (spin-polarised): from 4 s (4 atoms, 6×6×6 k-mesh) to 15 s (8 atoms, 768 k-points) on 4 vCPUs, summing to 1.7 min.", "r²SCAN single point (16 atoms, 384 k-points, spin-polarised): 16 s on 16 vCPUs (AMD EPYC).", "r²SCAN relaxation, 2 runs (4 atoms, spin-polarised): 7 s (9×9×9 k-mesh, 5 steps) and 10 s (16×16×16 k-mesh, 4 steps) on 4 vCPUs.", "r²SCAN relaxation, 4 runs (spin-polarised): from 8 s (8 atoms, 768 k-points, 4 steps) to 18 s (8 atoms, 392 k-points, 5 steps) on 16 vCPUs (AMD EPYC), summing to 56 s.", "HSEsol single point, 4 runs (spin-polarised): from 65 s (4 atoms, 432 k-points) to 2.0 min (8 atoms, 216 k-points) on 16 vCPUs, summing to 6.3 min.", "HSEsol relaxation, 2 runs (spin-polarised, 4 steps): 1.8 min (4 atoms, 432 k-points) and 4.5 min (8 atoms, 216 k-points) on 16 vCPUs (AMD EPYC).", "Together these used 3.8 vCPU-hours."]}}